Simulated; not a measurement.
{"formula": "C10H12F2O2S", "space_group": "P2_1", "property": "refractive index and optical absorption", "method": {"name": "r²SCAN+rVV10 by independent particles, moved to HSE06's gap, without excitons, local fields, phonons or spin–orbit coupling", "program": "dft", "known_error": "In our tests on three crystals of molecules or rare-gas atoms the refractive index was 6 to 9% too high, partly because their relaxed cells are denser than the measured ones."}, "notes": ["Local fields, which are strong in a molecule or a molecular ion, would lower the index most along its bonds, and can halve the birefringence, though they hardly changed a carbonate's.", "The onsets rest on HSE06's gap, which is too narrow in such crystals, and leave out excitons, which lower a real edge and so take back much of that error, or reverse it. In our two tests, that gap lay 0.3 and 0.4 eV above the measured edge of absorption.", "The remaining notes are on the crystal's structure and ground state.", "In a crystal of molecules, the gap in r²SCAN+rVV10 was typically 35 to 45% narrower than by G₀W₀ in our tests."], "values": {"refractive_index_at_long_wavelengths": 1.69, "electronic_permittivity": 2.87, "refractive_index_at_589_nm": 1.73, "refractive_index_at_589_nm_by_polarisation": {"at 25° from a": 1.64, "along b": 1.7, "at 29° from c": 1.83}, "birefringence_at_long_wavelengths": 0.174, "birefringence_at_589_nm": 0.195, "abbe_number": 31, "onset_of_direct_absorption_at_1_per_μm_eV": 4.89, "onset_above_band_gap_eV": 0.31, "onset_of_direct_absorption_at_10_per_μm_eV": 5.07, "direct_absorption_at_589_nm_per_μm": 0, "efficiency_of_an_ideal_solar_cell_0.5_μm_thick_by_direct_absorption_percent": 0.0}, "structure": {"cell": {"a": 4.636, "b": 10.022, "c": 10.743, "beta": 94.39}, "sites": [["C", "2a", 0.0026, 0, 0.0446], ["C", "2a", 0.0001, 0.9324, 0.1574], ["C", "2a", 0.0154, 0.0707, 0.3755], ["C", "2a", 0.1818, 0.3244, 0.8294], ["C", "2a", 0.1788, 0.4573, 0.0567], ["C", "2a", 0.1671, 0.119, 0.4975], ["C", "2a", 0.2392, 0.007, 0.5906], ["C", "2a", 0.3627, 0.2832, 0.9308], ["C", "2a", 0.3601, 0.3469, 0.0465], ["C", "2a", 0.4569, 0.7948, 0.8432], ["H", "2a", 0.0562, 0.6565, 0.6815], ["H", "2a", 0.0167, 0.1864, 0.541], ["H", "2a", 0.1781, 0.2718, 0.7415], ["H", "2a", 0.148, 0.0833, 0.0344], ["H", "2a", 0.1705, 0.5079, 0.6089], ["H", "2a", 0.1728, 0.5076, 0.146], ["H", "2a", 0.255, 0.851, 0.8295], ["H", "2a", 0.4008, 0.6904, 0.8571], ["H", "2a", 0.4005, 0.936, 0.5631], ["H", "2a", 0.5051, 0.1986, 0.9205], ["H", "2a", 0.4331, 0.3027, 0.2428], ["H", "2a", 0.5068, 0.7398, 0.4573], ["O", "2a", 0.3037, 0.8463, 0.3583], ["O", "2a", 0.4245, 0.1846, 0.4714], ["S", "2a", 0.2553, 0.9736, 0.2847], ["F", "2a", -0.0075, 0.9387, 0.6144], ["F", "2a", 0.3421, 0.0638, 0.7018]], "relaxed_in": "r²SCAN+rVV10", "starting_structure": "a measured one from the Crystallography Open Database"}, "ground_state": {"method": "r²SCAN+rVV10", "program": "dft", "energy_above_hull_meV_per_atom": 221, "magnetic_order": "none"}, "notes_on_the_results": {"notes": ["Every transition is moved up by 1.00 eV, which makes the least direct gap 4.85 eV, as in HSE06. The band gap in HSE06 is 4.58 eV, and without phonons nothing is absorbed between the two.", "The transition across r²SCAN+rVV10's least direct gap, at Γ, is weak: its Kane energy 2|p|²/m is 0.09 eV, as a mean over polarisations. The first transition at that point whose mean Kane energy is 1 eV or more lies 0.77 eV higher.", "Some polarisation reaches 1 per μm at 4.88 eV, and at 5.07 eV all of them do, a spread of 0.19 eV. The first polarisation lies at 33° from c and the last at 31° from a, 87° apart.", "Up to 12 eV, the mean ε₂, smoothed by 0.1 eV, has peaks of 2.1 at 5.2 eV, 4.0 at 6.0 eV, 0.81 at 7.3 eV and 1.2 at 8.0 eV.", "The remaining notes are on the crystal's structure and ground state.", "Its volume ends 7% smaller than in the measured structure from which it began. The calculation leaves out thermal and zero-point expansion."]}, "run_times": {"this_property": ["HSE06 single point with band energies (54 atoms, 12 k-points, bands at 6 k-points): 21 s on 16 vCPUs (AMD EPYC).", "r²SCAN+rVV10 single point with independent-particle optics (54 atoms, 32 k-points, 209 bands, k·p interpolation between the k-points): 39 s on 16 vCPUs (AMD EPYC).", "r²SCAN+rVV10 single point with independent-particle optics (54 atoms, 32 k-points, 1 k-point for the optics, 80 empty bands): 29 s on 16 vCPUs (AMD EPYC).", "Together these used 24 vCPU-minutes."]}}